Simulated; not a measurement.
{"fragment": "Al(CH3CH(CH2)CH3)(dmap)", "formula": "AlC9H21NO", "abbreviations": {"CH3CH(CH2)CH3": "isobutyl, C4H9", "dmap": "1-dimethylamino-2-propoxide, C5H12NO"}, "face": "Ni₂Al₃(10-11)", "about": "Part of a network of reactions for the thermal atomic layer deposition of Ni2Al3 on itself. The slab was cut from the crystal at rev-vdW-DF2's lattice (a = 4.023, c = 4.895 Å), and is 8.5 Å thick, with its lowest 56% of atoms held and Al outermost. In rev-vdW-DF2 it had the lowest surface energy of 27 endings of 9 low-index faces that aren't polar, each in its smallest cell, at chemical potentials midway between those of the film's equilibria with its two neighbouring solids. In rev-vdW-DF2's tests of this slab with Cl, CO and an adatom, a finer k-mesh than the energies' moved an energy of adsorption by up to 0.01 eV (0.9%), a wider cell (where the site was the same) by 0.01 eV (0.9%), and more held layers by 0.04 eV (2.9%), where the percentages are of those energies' mean size.", "method": "Plane-wave PAW DFT. rev-vdW-DF2 made the structures and vibrations, from starts that learned potentials proposed, and r²SCAN+rVV10, optB88-vdW and RPBE are single points on those structures. optB88-vdW is close kin to rev-vdW-DF2, so their agreement shows little, and RPBE has no dispersion, so it binds large fragments too weakly. A star marks what is adsorbed. Each fragment is alone in its cell on a clean face, where a film that grows is crowded and rough. Energies are electronic, with no zero-point energy unless they say so. The slab is Al96Ni48, with its lowest 80 atoms held, in a cell of 1.93 nm² by 27.5 Å, with a dipole correction. Its k-mesh is 2×2 shifted for structures and 3×3 for energies, which are extrapolated from a Gaussian smearing of 0.2 eV. Each energy had a search for lower electronic states. rev-vdW-DF2's also tested for a magnet, and the other methods have spin only where it found one. Free molecules and solids were relaxed in rev-vdW-DF2 too, in cells and meshes of their own, and each method has one cutoff for them and the slab. Atoms count as bonded within 1.22 times the sum of their covalent radii plus 0.1 Å, and hollows of different stacking aren't told apart. Wavenumbers are with the slab held still, so by the reduced mass the stretch of a bond to one of its atoms is too low, by up to about half where that atom is much the lighter.", "search": "The learned potential PET-MAD relaxed 112 starts, which were made by docking it at random sites. It then tried 96 changes to the lowest. Another learned potential relaxed 144 more starts. DFT relaxed 4 of the proposed structures.", "known_errors": ["Against 9 binding energies of H, O and small molecules on Ru, Rh and Ir, derived from measurements, the mean absolute error was 0.33 eV (29% of the mean size) in rev-vdW-DF2, 0.49 (43%) in r²SCAN+rVV10, 0.33 (29%) in optB88-vdW and 0.29 (25%) in RPBE. In rev-vdW-DF2, all of them were too strong. RPBE's error is mostly that of NH₃ and two alkanes, which it binds too weakly or not at all. In rev-vdW-DF2, 7 differences between them of over 0.2 eV (0.61 on average) were 25% off, and 100% had the right sign. So rev-vdW-DF2 missed our pass mark (0.2 eV and 25%, with differences under 50% off and 85% right in sign). Trends between faces are barely tested. No measured case had a halogen, a precursor or a large ligand, or was on Mo or a compound.", "In all 26 whole reactions that were checked against tabulated enthalpies (of metal halides, carbonyls and RuO₄), all four methods put the way from the gaseous precursor to the film too far uphill, by a mean 1.6 to 1.9 eV a molecule (47% to 57% of the mean size). Their spread doesn't show this error, and how it's shared among the steps is unknown.", "A random 75 early fragments were searched again, about three times as hard and from another seed. In rev-vdW-DF2 that found a state over 0.1 eV lower (3% of a mean formation energy) in 6 of them, by at most 0.8 eV. The larger ones among them had had about 50 to 65 starts on PET-MAD, where later ones have 112."], "first_starts_that_became_something_else_on_PET-MAD": {"Al(dmap)* + CH3CH(CH2)CH3*": 1}, "formation_energy_eV": {"reaction": "Al(solid) + 9 CH4(g) + H2O(g) + NH3(g) → Al(CH3CH(CH2)CH3)(dmap)* + 10 H2(g)", "rev-vdW-DF2": 3.76, "r²SCAN+rVV10": 4.53, "optB88-vdW": 3.35, "RPBE": 7.19, "range": "3.84 eV, 82% of their mean size (1.18 eV without RPBE)", "signs": "agree"}, "in_rev-vdW-DF2": {"bonded": "Al to 2 Al; O to 1 Al", "bonds_to_the_slab_Å": {"Al1–Al(s)": [2.55, 3.15], "O21–Al(s)": [1.92]}, "own_bonds_Å": {"Al1–C2": 2.0, "C2–C5": 1.54, "C5–C7": 1.53, "C5–C11": 1.53, "C15–C19": 1.52, "Al1–O21": 1.89, "C19–O21": 1.45, "C19–C22": 1.54, "Al1–N25": 2.1, "C22–N25": 1.49, "N25–C26": 1.48, "N25–C30": 1.48}, "bader_charge_e": -0.59, "bader_charges_e": {"Al1": 1.24, "C2": -0.65, "C5": 0.08, "C7": 0.01, "C11": 0.02, "C15": 0.02, "C19": 0.46, "O21": -1.43, "C22": 0.28, "N25": -1.11, "C26": 0.3, "C30": 0.28}, "work_function_eV": {"clean": 3.88, "with_it": 2.97}, "largest_move_of_a_slab_atom_Å": 0.33, "poses_and_their_eV_above_it_on_the_structures_mesh": [["Al to 2 Al; O to 1 Al", 0.0], ["Al to 2 Al; O to 1 Al", 0.02], ["Al to 3 Al; O to 1 Al", 0.17], ["Al to 2 Al; O to 1 Al", 0.19]], "structure_Å": "Al1 0.00 0.00 2.49; C2 -0.39 1.63 3.59; H3 0.34 2.39 3.25; H4 -0.16 1.49 4.67; C5 -1.81 2.21 3.47; H6 -2.02 2.37 2.39; C7 -2.87 1.24 3.99; H8 -3.89 1.65 3.87; H9 -2.72 1.03 5.06; H10 -2.84 0.28 3.44; C11 -1.94 3.58 4.15; H12 -1.74 3.50 5.23; H13 -2.94 4.01 4.01; H14 -1.21 4.29 3.73; C15 3.76 0.50 3.55; H16 3.28 1.45 3.84; H17 4.44 0.70 2.70; H18 4.36 0.13 4.39; C19 2.71 -0.53 3.16; H20 3.21 -1.44 2.78; O21 1.85 -0.03 2.11; C22 1.83 -0.87 4.37; H23 1.62 0.05 4.95; H24 2.35 -1.58 5.04; N25 0.52 -1.43 3.95; C26 -0.43 -1.49 5.08; H27 -0.05 -2.19 5.85; H28 -1.40 -1.85 4.72; H29 -0.55 -0.49 5.52; C30 0.68 -2.78 3.38; H31 1.36 -2.76 2.51; H32 -0.30 -3.16 3.04; H33 1.09 -3.47 4.14; Al(s) 2.17 -0.20 0.23; Al(s) -0.81 -0.71 0.18"}, "run_times": ["a search for a fragment's poses with the learned potential PET-MAD (177 atoms): 1,401 s on 16 vCPUs (AMD EPYC).", "relaxations with a learned potential, and not DFT (177 atoms): 48 s on one shared H100.", "rev-vdW-DF2 relaxation of a slab, 5 runs (144 to 177 atoms): 128 to 1,412 s each on 16 vCPUs (AMD EPYC, Intel Xeon).", "rev-vdW-DF2 single point on a slab, with a search for lower electronic states, 2 runs (144 atoms): 99 to 707 s each on 16 vCPUs (AMD EPYC, Intel Xeon).", "r²SCAN+rVV10 single point on a slab, with a search for lower electronic states, 2 runs (144 to 177 atoms): 380 to 461 s each on 16 vCPUs (Intel Xeon).", "optB88-vdW single point on a slab, with a search for lower electronic states, 2 runs (144 to 177 atoms): 102 to 128 s each on 16 vCPUs (AMD EPYC).", "RPBE single point on a slab, with a search for lower electronic states, 2 runs (144 to 177 atoms): 76 to 104 s each on 16 vCPUs (AMD EPYC).", "a run of the DFT code that needed more memory (177 atoms): 447 s on 16 vCPUs (Intel Xeon).", "rev-vdW-DF2 single point on a slab, with a search for lower electronic states (177 atoms): 243 s on 32 vCPUs (AMD EPYC).", "rev-vdW-DF2 force constants of an adsorbate by finite differences in the DFT code, 6 runs (177 atoms): 1,102 to 2,408 s each on 16 vCPUs (AMD EPYC, Intel Xeon)."]}